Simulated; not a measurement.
{"formula": "KHfS2F", "space_group": "P2_1/m", "property": "point defect", "of": {"defect": "Cl on S's site", "site": ["S", "2e", 0.657, 0.25, 0.3662]}, "method": {"name": "HSE06 supercell at one k-point, with the atoms held where r²SCAN left them after a search in PBEsol, and corrected for its size", "program": "VASP 6.6.1, with our DFT code for the band gap and the permittivities, and pydefect 0.10.1 for the correction"}, "notes": ["Only the nearest neighbours are listed, so longer bonds may be left out.", "The remaining notes are on the crystal's structure and ground state.", "The gap in r²SCAN is typically 20 to 30% too narrow, by our tests."], "caution": "Some of these results are doubtful; see the notes after them.", "structure": {"cell": {"a": 7.565, "b": 3.702, "c": 8.61, "beta": 107.87}, "sites": [["K", "2e", 0.203, 0.25, 0.3039], ["Hf", "2e", 0.3259, 0.25, 0.8231], ["S", "2e", 0.657, 0.25, 0.3662], ["S", "2e", 0.6822, 0.25, 0.9657], ["F", "2e", 0.0506, 0.25, 0.7591]], "relaxed_in": "r²SCAN", "starting_structure": "a guess, made by putting other elements into another crystal's structure, and relaxing or resizing it with learned potentials"}, "values": {"host_band_gap_eV": 2.75, "stable_charges": [1, 0], "transition_levels": [{"charges": "+1/0", "above_valence_band_eV": 2.67, "below_conduction_band_eV": 0.08, "kind": "shallow donor"}]}, "ground_state": {"method": "r²SCAN", "program": "our DFT code", "energy_above_hull_meV_per_atom": 0, "magnetic_order": "none"}, "notes_on_the_results": {"notes": ["Charges from +1 to −1 were calculated, in a supercell of 50 atoms whose images lie 10.3 Å apart. There, at one mean-value k-point, away from Γ, VASP relaxed ten defect structures with PBEsol, and then, with r²SCAN, the best at each charge that the defect held. A relaxation stops, often at its first step in the second functional, once it is predicted to gain under 4 meV more in the first or 8 meV in the second, and that gain is counted. One that runs out of steps may have up to 50 meV left. The size correction (after Kumagai and Oba) uses a static permittivity of 6 to 27 by axis. Of two sites it is on the one that is lowest at a charge of +1, by 0.28 eV in PBEsol. Its other charges were started only there, and on another site its levels may differ.", "VASP then ran HSE06 on two of the defect's structures and on the perfect cell, with the atoms held. Those are the states that were stable in r²SCAN or might become so, and the hybrid hasn't tested any other charge. The valence-band top is the perfect cell's highest level, moved by r²SCAN's step from its k-point to the true top, and the gap of 2.7 eV is HSE06's by our DFT code. These values leave out spin–orbit coupling, which hardly changes the ground state's gap.", "As the Fermi level rises through the gap, the defect's charge goes from +1 to 0. (+1/0) is shallow: no deeper state of its electron was found, and a hydrogen-like model with a calculated band mass of 0.74 free-electron masses binds it by roughly 0.082 eV. No negative state was found to be stable in the gap.", "Counting from the valence-band top, the study from r²SCAN's energies, in the same gap, has (+1/0) shallow, about 0.082 eV from the conduction-band bottom by a hydrogen-like model.", "At a charge of +1, it has 2 Hf at 2.68 Å, 2 F at 3.21 Å and 3 K at 3.29 to 3.33 Å, where S had 2 Hf at 2.50 Å, 3 K at 3.28 to 3.31 Å and 2 F at 3.31 Å.", "In HSE06 some of the charge is in a band at a charge of 0, so that state is left out.", "At a charge of −1 the extra electrons spread widely from each of the search's usual starting structures that settled in PBEsol, whose conduction band lies too low. So three distorted starting structures were relaxed again at a k-point where that band lies 0.23 eV higher. None gave a settled structure with those electrons localised in the gap. A DX centre isn't ruled out.", "These further numbers aren't settled. A state at a charge of 0 isn't counted, since some of the charge is in a band. If it is counted, then by HSE06's own states, at +1 and 0, (+1/0) lies 0.16 eV below the conduction-band bottom. The energy of so spread an electron depends on the cell. At its one k-point, the perfect crystal's lowest empty level lies 0.20 eV above the conduction-band bottom, and the electron gains up to 0.11 eV by exchange with itself.", "A shallow level's depth isn't the hybrid's own, since the model takes its mass and permittivity from the study in r²SCAN. HSE06 often makes so wide a gap too narrow, by a few tenths of an eV or, in the widest, by over 2 eV, so levels may lie further from one edge or both than is given, and one just inside the true gap may be missed."], "on_the_method": {"known_error": "Twenty donors' levels were 0.13 eV from measured ones on average, but the eight deeper than 0.1 eV were 0.3 off and the worst 1.2."}}, "run_times": {"this_property": ["Our DFT code, r²SCAN single point (10 atoms, 36 k-points): 15 s on 4 vCPUs (Intel Xeon).", "Our DFT code, HSE06 single point with band energies (10 atoms, 48 k-points, bands at 2 k-points): 1.9 min on 16 vCPUs (Intel Xeon).", "Our DFT code, r²SCAN single point with band energies (10 atoms, 80 k-points, bands at 4 k-points): 20 s on 4 vCPUs (Intel Xeon).", "Our DFT code, r²SCAN DFPT Γ-point phonons, permittivity and Born charges with their ground state (10 atoms, 72 k-points, further k-points of its own for the field's response): 42 s on 16 vCPUs (AMD EPYC).", "pydefect, finite-size charge corrections, 10 runs: 2 to 3 s each on 4 vCPUs, summing to 21 s.", "Its runs, timed or not, include those on the perfect crystal, and the semilocal search for the defect's structures."]}}